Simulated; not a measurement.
{"formula": "NaGa(TeO3)2", "space_group": "Pbca", "property": "Bader charges", "method": {"name": "r²SCAN, with Bader's analysis of the density", "program": "our DFT code", "known_error": "In our tests on over 100 crystals, our DFT code's and VASP's mean charges of an element differed by 0.01 e in the median, and by about 0.3 e at most, in perchlorates, where our DFT code's match a calculation with all the electrons."}, "notes": ["Sites are numbered by element in the order of the structure's list, and are given only where an element's atoms differ by 0.05 e or more.", "A Bader charge is not an oxidation state: in a salt it's usually smaller, and in an alloy it also counts how the atoms share the space.", "Our own script averages the atoms' charges, and gives any maximum of the density on a bond between two like atoms of a non-metal or metalloid to those atoms.", "The values leave out spin–orbit coupling.", "The remaining notes are on the crystal's structure and ground state.", "The gap in r²SCAN is typically 20 to 30% too narrow, by our tests."], "values": {"mean_charges_e": {"Na": 0.9, "Ga": 2.04, "Te": 2.36, "O": -1.28}, "charges_of_unlike_sites_e": {"Te1": 2.4, "Te2": 2.32}, "mean_basin_volumes_Å3": {"Na": 8.8, "Ga": 7.0, "Te": 17.1, "O": 14.3}}, "structure": {"cell": {"a": 7.846, "b": 13.359, "c": 10.347}, "sites": [["Na", "8c", 0.1752, 0.1424, 0.2446], ["Ga", "8c", 0.193, 0.0195, 0.5027], ["Te", "8c", 0.0478, 0.0743, 0.7894], ["Te", "8c", 0.0794, 0.734, 0.9913], ["O", "8c", 0.0003, 0.0084, 0.6282], ["O", "8c", 0.0739, 0.7355, 0.812], ["O", "8c", 0.1286, 0.1629, 0.4752], ["O", "8c", 0.1325, 0.5409, 0.3765], ["O", "8c", 0.1805, 0.5463, 0.6601], ["O", "8c", 0.2346, 0.6274, 0.021]], "relaxed_in": "r²SCAN", "starting_structure": "a calculated one from the Materials Project"}, "ground_state": {"method": "r²SCAN", "program": "our DFT code", "energy_above_hull_meV_per_atom": 0, "magnetic_order": "none"}, "run_times": {"this_property": ["Our DFT code, r²SCAN single point with Bader charges (80 atoms, 54 k-points): 2.0 min on 16 vCPUs (Intel Xeon)."]}}